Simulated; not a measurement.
{"material": "Fd-3m LaPt₂(111) on Fm-3m Ag(111)", "family": "joints between two conductors", "design": {"substrate": "Ag", "film": "LaPt2", "fit": 1}, "method": "One abrupt interface between two stoichiometric slabs in vacuum, at 0 K, with the film strained to the substrate. Indices are on the axes of each space group's standard setting. Each crystal was relaxed beforehand in r²SCAN+rVV10 in VASP. The learned potential PET-MAD ranked its faces and endings, and with D3 chose the arrangement, and but for magnetic metals and some other magnets set the film's thinning and inner displacements and each slab's far face, which DFT holds as they are. r²SCAN+rVV10 in our DFT code (PAW, 480 eV, dipole correction) relaxed up to 6 Å on each side of the interface, and the same atoms of each slab alone, for up to three pairs of endings. The values are those of the pair with the highest work of separation less the cost of its two cuts, which is the potential's less what the bare slabs gain in DFT.", "check_against_measurements": {"summary": "The works were compared with published values for 30 pairs. The 6 pairs of solid elements, whose values rest on estimated surface energies, were 0.27 J/m² off (root mean square), but the 24 of a metal on a carbide, nitride or boride, mostly measured as liquid drops and then raised by 28% (the median by which the solid metals' calculated surface energies exceed their liquids' measured surface tensions), were 1.3 J/m² too high on average, and their differences hardly beat predicting none (1.15 against 1.26 J/m²). The work functions of 41 faces, nearly all of elements, were 0.31 eV off, and 0.11 eV too low on average. Works between other compounds, and the distance, are unchecked. About a fifth of the library was added after this comparison: most of its magnets, ordered alloys and semimetals, every crystal of over 24 atoms, and those with Pr, Nd or a noble gas.", "properties": {"work of separation": {"bar": "missed, with an error in a change of 1.18 J/m², against a bar of 0.45 and 1.44 for predicting no change", "least_change_taken_as_resolved": "1.45 J/m²"}, "contact potential": {"bar": "missed, with an error in a change of 0.41 eV, against a bar of 0.30 and 0.82 for predicting no change", "least_change_taken_as_resolved": "0.45 eV"}}}, "warnings": ["Nothing tests how far the two crystals would react in time, or whether this interface could be grown. Other faces, endings or oxygen contents can give very different values."], "substrate": {"formula": "Ag", "space_group": "Fm-3m", "lattice_lengths_A": [4.083, 4.083, 4.083], "face": "(111)", "cells_in_the_ending": 1, "outer_planes_before_relaxing": "Ag, Ag at 2.4 Å", "bare_work_function_eV": 4.46}, "film": {"formula": "LaPt2", "space_group": "Fd-3m", "lattice_lengths_A": [7.801, 7.801, 7.801], "face": "(111)", "cells_in_the_ending": 1, "outer_planes_before_relaxing": "La, Pt at 0.6 Å, La at 1.1 Å, Pt₃ at 2.8 Å", "on_the_relaxed_bare_face": "each element's outermost atom lies at a depth of 0.0 Å for La and 0.4 Å for Pt", "note": "The lattice lengths are the unstrained crystal's, and the bare levels the strained film's.", "bare_work_function_eV": 3.36}, "fit": "1 cell of LaPt₂(111) on 4 of Ag(111), with [01-1] along [10-1], in 28.9 Å² and 38 atoms; the film is strained by +4.7% and +4.7% in the plane and −3.8% along its normal", "values": {"work_of_separation_J_per_m2": 2.21, "shortest_distance_across_A": 2.8, "contact_potential_eV": -1.11}, "standard_errors": {"work_of_separation_J_per_m2": 0.01, "contact_potential_eV": 0.18, "shortest_distance_across_A": 0.02}, "definitions": {"work_of_separation_J_per_m2": "The energy to part the interface into two relaxed slabs, with the film still strained.", "shortest_distance_across_A": "The shortest distance between an atom of the substrate and one of the film.", "contact_potential_eV": "The film's work function less the substrate's, on the bare faces that join.", "standard_errors": "Rough allowances for tied endings, a field in a slab, charge in r²SCAN's bands or a semimetal's gap on the k-mesh. They aren't statistical, and leave out the method's own error."}, "search": ["the learned potential PET-MAD, with D3's dispersion, relaxed 48 placings of 3 pairs of endings, and has a work of separation of 2.44 J/m² for this one", "LaPt₂ ends, before relaxing and in one cell of its face, in La, Pt at 0.6 Å, La at 1.1 Å, Pt₃ at 2.8 Å"], "other_endings": ["in the same DFT with LaPt₂ ending in Pt, La at 0.6 Å, Pt₃ at 2.3 Å, which ranks 0.04 J/m² behind: contact potential −0.74 eV and work of separation 2.23 J/m², with a bare work function of 3.72 eV for LaPt₂ and Pt–Ag nearest across (its joined cell's furthest atom, of Ag, moved 0.36 Å)", "in the same DFT with LaPt₂ ending in La, Pt₃ at 1.7 Å, which ranks 0.68 J/m² behind: contact potential −2.07 eV and work of separation 1.54 J/m², with a bare work function of 2.40 eV for LaPt₂ and Pt–Ag nearest across (its joined cell's furthest atom, of Ag, moved 1.32 Å; less sure, for a rearranged joined cell)", "another pair of endings ties with the first, in this ranking or in the potential's alone, so its values could have come first"], "bonding": "shortest distance across 2.80 Å (La–Ag, the film's atom first); contacts within 1.17 times their covalent radii and 0.7 Å of both atoms' shortest: La–Ag 13.9 per nm² at 2.80–3.47 Å, Pt–Ag 10.4 per nm² at 2.88 Å", "structure": {"cell_A": [[5.774, 0.0, 0.0], [-2.887, 5.0, 0.0], [0.0, 0.0, 35.84]], "symbols": "Ag Ag Ag Ag Ag Ag Ag Ag Ag Ag Ag Ag Ag Ag Ag Ag Ag Ag Ag Ag Pt Pt Pt La Pt La Pt Pt Pt La Pt La Pt Pt Pt La Pt La", "substrate_atoms": 20, "positions_from_the_learned_potential_A": [[0.0, 1.67, 6.53], [2.89, 5.0, 8.89], [1.44, 0.83, 11.24], [-0.05, 1.64, 13.54], [-0.0, 0.01, 16.21], [-1.44, 4.17, 6.53], [4.33, 2.5, 8.89], [0.0, 3.33, 11.24], [-1.44, 4.17, 13.79], [-1.44, 2.5, 16.22], [2.89, 1.67, 6.53], [0.0, 5.0, 8.89], [4.33, 0.83, 11.24], [2.93, 1.64, 13.55], [2.89, 0.01, 16.21], [1.44, 4.17, 6.53], [1.44, 2.5, 8.89], [2.89, 3.33, 11.24], [1.44, 4.22, 13.54], [1.44, 2.5, 15.58], [4.34, 2.46, 29.31], [5.74, 0.05, 29.31], [2.95, 0.05, 29.31], [1.46, 2.52, 28.51], [-1.42, 4.18, 27.26], [4.34, 0.85, 26.8], [1.47, 0.86, 25.15], [0.02, 3.35, 25.15], [2.91, 3.35, 25.14], [4.35, 0.85, 23.47], [1.46, 2.51, 22.99], [-1.42, 4.18, 22.59], [1.46, 4.21, 20.83], [2.92, 1.67, 20.82], [-0.01, 1.67, 20.82], [-1.42, 4.21, 19.25], [4.33, 0.84, 18.56], [1.47, 2.53, 18.39]], "relaxed_positions_A": [[0.0, 1.67, 6.53], [2.89, 5.0, 8.89], [1.44, 0.83, 11.24], [-0.04, 1.64, 13.53], [0.02, 0.0, 16.23], [-1.44, 4.17, 6.53], [4.33, 2.5, 8.89], [0.0, 3.33, 11.24], [-1.43, 4.16, 13.78], [-1.43, 2.5, 16.23], [2.89, 1.67, 6.53], [0.0, 5.0, 8.89], [4.33, 0.83, 11.24], [2.94, 1.64, 13.53], [2.91, 0.0, 16.22], [1.44, 4.17, 6.53], [1.44, 2.5, 8.89], [2.89, 3.33, 11.24], [1.45, 4.22, 13.54], [1.46, 2.49, 15.57], [4.33, 2.46, 29.32], [5.73, 0.04, 29.32], [2.94, 0.05, 29.33], [1.44, 2.52, 28.52], [-1.43, 4.18, 27.27], [4.33, 0.84, 26.81], [1.46, 0.85, 25.16], [0.01, 3.35, 25.16], [2.9, 3.35, 25.16], [4.34, 0.85, 23.48], [1.46, 2.51, 23.01], [-1.42, 4.18, 22.59], [1.46, 4.2, 20.84], [2.91, 1.68, 20.83], [-0.0, 1.68, 20.83], [-1.42, 4.2, 19.26], [4.34, 0.84, 18.58], [1.46, 2.53, 18.37]], "largest_force_eV_per_A": 0.021}, "run_times": ["structure search with the learned potential PET-MAD and D3 (38 atoms): 128 s on 16 vCPUs (AMD EPYC).", "r²SCAN+rVV10 relaxation of a slab in our DFT code, 5 runs (18 to 38 atoms): 21 to 124 s each on 16 vCPUs (AMD EPYC, Intel Xeon).", "r²SCAN+rVV10 single point of a slab in our DFT code, 5 runs (18 to 38 atoms): 18 to 71 s each on 16 vCPUs (AMD EPYC).", "r²SCAN+rVV10 relaxation of a slab in our DFT code, 2 runs (18 atoms): 80 to 150 s each on 16 vCPUs (AMD EPYC).", "r²SCAN+rVV10 single point of a slab in our DFT code, 2 runs (18 atoms): 39 to 84 s each on 16 vCPUs (AMD EPYC)."]}